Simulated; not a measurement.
{"reaction": "VOI3 → VOI2 + I", "what": "Loss of I from triiodooxovanadium as a radical, in the gas", "about": "Each species is calculated as one uncharged molecule in vacuum, in its lowest form found, whatever its form in a real solid, liquid or vapour. Molecules are chosen to fill series, and some have never been made.", "series": ["Loss of I from MOI3 as a radical, in the gas", "Loss of X from V(O)X3 as a radical, in the gas"], "method": {"program": "The DFT code, in Gaussian basis sets, with all electrons and scalar relativity (X2C).", "structures": "Shapes, conformers and spins were searched with the learned potential OrbMol-v2. The lowest few of each spin were then relaxed in PBE0-D3(BJ), which also gave the harmonic vibrations. That used x2c-TZVPPall on C and H, and the energies' basis on other atoms.", "energies": "Single points on those structures, each with a search for lower electronic states, in x2c-TZVPPall (quadruple zeta from K on) with added diffuse functions, and with no counterpoise correction. Open shells are unrestricted, and so is a singlet where that lowers it. Each species has the spin that is lowest in ωB97M-V, which is the main method. ωB97M(2) is a double hybrid. Its second-order term can fail badly for a partly filled d shell, above all in the first row.", "CCSD(T)": "On restricted Hartree–Fock orbitals, in x2c-TZVPPall, plus MP2's change on going to x2c-QZVPPall with added diffuse functions. Hf to Hg instead have cc-pwCVTZ-PP and cc-pwCVQZ-PP, with core potentials. The valence is correlated, with any shells just under it, and the rest is frozen. It isn't extrapolated to a complete basis.", "thermal_terms": "An ideal gas at 1 bar, of rigid rotors with PBE0-D3(BJ)'s unscaled harmonic vibrations. The entropy of modes under about 100 cm⁻¹ is damped by Grimme's formula. Only one conformer counts, so entropies and free energies of floppy molecules are rough. All the methods share these terms, and the spin–orbit shift.", "charges_and_bond_orders": "Intrinsic charges and spin populations come from the DFT code's own form of intrinsic atomic orbitals, and bond orders are Wiberg–Mayer indices in similar orbitals.", "spin_orbit_coupling": "Its shift is that of self-consistent two-component PBE0, in a triple-zeta basis with spin–orbit core potentials on heavy atoms. A light degenerate radical has its first-order lowering instead, and a free F, Cl or Br atom has its hydride's shift plus that lowering (an atom's from the DFT code's built-in PBE atom)."}, "check_against_measurements": "On 30 measured transition metals' bond enthalpies (nearly all to F, Cl or methyl, and none of them to Zr or Hf), ωB97M-V is off by a mean of 18 kJ/mol (4.8%), and passes the marks that were set beforehand. Its changes between like molecules are 23% off, and 47 of the 49 clear ones have the right sign. The other methods' mean errors are PBE0-D3(BJ) 3.7%, r²SCAN-D4 6.2%, ωB97M(2) 5.3%, CCSD(T) 3.8% on 25. CCSD(T)'s leaves out 1 case with a free Cu atom or opposed spins, withheld by a rule made after this check showed that such values can be far off.", "check_of_the_search": "Of 139 random reactions that were searched again, with 2.5 times the effort and other random starts, 0 of 263 species and 2 of 32 saddles came out over 4 kJ/mol lower. The largest fall in a barrier was 41 kJ/mol (13%). The reaction enthalpies moved by a mean of 0.1 kJ/mol (0.04%). That leaves out 1 whose repeat hadn't ended.", "doubts": ["Some of these results are doubtful; see the notes after them."], "products_less_reactants": {"enthalpy_at_298_K_kJ_per_mol": {"ωB97M-V": 146.4, "PBE0-D3(BJ)": 183.7, "r²SCAN-D4": 221.5, "ωB97M(2)": 244.4, "CCSD(T)": 198.8}, "agreement": "The 5 values agree on its sign. They span 98 kJ/mol, or 67% of ωB97M-V's.", "its_parts_kJ_per_mol": {"ωB97M-V electronic energy": 177.5, "spin–orbit shift": -29.0, "PBE0-D3(BJ) zero-point energy": -4.0, "heating to 298 K": 1.9}, "PBE0-D3(BJ)_entropy_at_298_K_J_per_mol_K": 150, "ωB97M-V_Gibbs_energy_at_1_bar_kJ_per_mol": {"298 K": 102, "500 K": 71, "700 K": 41}, "D3(BJ)_dispersion's_part_of_PBE0's_value_kJ_per_mol": 12.9}, "the_broken_bond_in_PBE0-D3(BJ)": {"ligand": "I", "distances_Å": {"V–I": 2.491}, "bond_order": 1.06, "relaxed_force_constant_N_per_m": 183, "ligand's_intrinsic_charge_e": -0.2, "ligand's_Bader_charge_e": -0.35, "electronic_energy_to_part_the_unrelaxed_fragments_kJ_per_mol": 233, "their_relaxation_afterwards_kJ_per_mol": {"the rest": -19, "the ligand": 0}}, "ceilings_on_the_rate": {"method": "A rough ceiling, as no path was searched: the equilibrium constant, times the rate at which the two products would rejoin if every collision of hard spheres 5 Å across did so, and at most kT/h. A barrier to rejoining, a change of spin or the need to line up makes the real rate lower, perhaps by powers of ten. It's the forward rate alone, in the high-pressure limit, so a small molecule at a reactor's pressure can be far slower, and a surface far faster. The rates aren't checked against measurements, and an error of 10 kJ/mol changes one 8-fold at 300 °C. The methods share their entropies, whose error can be tenfold too, and isn't in the spread.", "200 °C": {"log10_of_the_rate_per_s": {"ωB97M-V": 1.3, "PBE0-D3(BJ)": -2.8, "r²SCAN-D4": -7.0, "ωB97M(2)": -9.5, "CCSD(T)": -4.5}, "spread_across_methods_in_powers_of_ten": 10.8, "in_ωB97M-V": {"set_by": "the products' parting", "ΔH_kJ_per_mol": 146, "log10_of_the_prefactor_of_exp(−ΔH/RT)_per_s": 17.4}}, "300 °C": {"log10_of_the_rate_per_s": {"ωB97M-V": 4.1, "PBE0-D3(BJ)": 0.7, "r²SCAN-D4": -2.8, "ωB97M(2)": -4.8, "CCSD(T)": -0.7}, "spread_across_methods_in_powers_of_ten": 8.9, "in_ωB97M-V": {"set_by": "the products' parting", "ΔH_kJ_per_mol": 146, "log10_of_the_prefactor_of_exp(−ΔH/RT)_per_s": 17.4}}, "400 °C": {"log10_of_the_rate_per_s": {"ωB97M-V": 6.0, "PBE0-D3(BJ)": 3.2, "r²SCAN-D4": 0.2, "ωB97M(2)": -1.6, "CCSD(T)": 2.0}, "spread_across_methods_in_powers_of_ten": 7.6, "in_ωB97M-V": {"set_by": "the products' parting", "ΔH_kJ_per_mol": 145, "log10_of_the_prefactor_of_exp(−ΔH/RT)_per_s": 17.3}}}, "species": [{"species": "VOI3", "name": "triiodooxovanadium", "formula": "I3OV", "spin": "singlet", "starts_relaxed": {"by the learned potential": 16, "by DFT, until clearly higher": 3}, "in_PBE0-D3(BJ)": {"bonds_to_the_centre": [{"ligand": "O", "count": 1, "distances_Å": {"V–O": 1.539}, "bond_order": 2.14, "relaxed_force_constant_N_per_m": 925, "ligand's_intrinsic_charge_e": -0.36}, {"ligand": "I", "count": 3, "distances_Å": {"V–I": 2.49}, "bond_order": 1.06, "relaxed_force_constant_N_per_m": 183, "ligand's_intrinsic_charge_e": -0.2}], "angles_degrees": {"I–V–I": [111], "I–V–O": [108]}, "centre's_charge_e": {"intrinsic": 0.97, "Bader": 1.73}, "dipole_moment_D": 1.04, "highest_filled_level_eV": -7.85, "orbital_gap_eV": 3.63, "zero_point_energy_kJ_per_mol": 16.0, "entropy_at_298_K_J_per_mol_K": 394, "strongest_harmonic_infrared_bands_[cm⁻¹,km/mol]": [[197, 3], [359, 131], [1142, 132]], "atoms_Å": "V 0.000 0.000 0.000; O 0.365 -1.492 0.086; I 0.123 0.680 -2.392; I 1.643 1.269 1.375; I -2.310 0.273 0.889"}}, {"species": "VOI2", "name": "diiodooxovanadium", "formula": "I2OV", "spin": "doublet", "⟨S²⟩_in_ωB97M-V": 0.767, "starts_relaxed": {"by the learned potential": 16, "by DFT, until clearly higher": 5}, "in_PBE0-D3(BJ)": {"bonds_to_the_centre": [{"ligand": "O", "count": 1, "distances_Å": {"V–O": 1.547}, "bond_order": 2.14, "relaxed_force_constant_N_per_m": 897, "ligand's_intrinsic_charge_e": -0.42}, {"ligand": "I", "count": 2, "distances_Å": {"V–I": 2.516}, "bond_order": 0.96, "relaxed_force_constant_N_per_m": 174, "ligand's_intrinsic_charge_e": -0.35}], "angles_degrees": {"I–V–I": [125], "I–V–O": [117]}, "centre's_charge_e": {"intrinsic": 1.13, "Bader": 1.7}, "centre's_intrinsic_spin_population": 1.24, "dipole_moment_D": 0.7, "highest_filled_level_eV": -7.99, "orbital_gap_eV": 3.74, "zero_point_energy_kJ_per_mol": 12.0, "entropy_at_298_K_J_per_mol_K": 363, "strongest_harmonic_infrared_bands_[cm⁻¹,km/mol]": [[175, 2], [215, 5], [377, 90], [1126, 219]], "atoms_Å": "V 0.000 0.000 0.000; O -0.362 0.572 -1.391; I -1.802 0.012 1.755; I 2.343 -0.860 0.319"}}, {"species": "I", "name": "iodine atom", "formula": "I", "smiles": "[I]", "spin": "doublet", "⟨S²⟩_in_ωB97M-V": 0.753}], "notes_on_the_results": {"doubts": ["ωB97M-V's reaction energy is 52 kJ/mol below CCSD(T)'s 230 (both electronic), so the main value is unsure."]}, "run_times": ["search over shapes, conformers and spins, with the learned potential OrbMol-v2, 2 runs (4 to 5 atoms): 14 to 23 s each on 4 vCPUs (AMD EPYC).", "PBE0-D3(BJ) relaxations and vibrations, in the DFT code (5 atoms): 511 s on 8 vCPUs (AMD EPYC).", "single points in four functionals, with PBE0's charges and bond orders, in the DFT code (5 atoms): 258 s on 8 vCPUs (AMD EPYC).", "PBE0-D3(BJ) relaxations and vibrations, in the DFT code, 2 runs (1 to 4 atoms): 6 to 1,866 s each on 4 vCPUs (AMD EPYC).", "single points in four functionals, with PBE0's charges and bond orders, in the DFT code, 2 runs (1 to 4 atoms): 7 to 237 s each on 4 vCPUs (AMD EPYC).", "PBE0 single points without and with spin–orbit coupling, in the DFT code, 3 runs (1 to 5 atoms): 4 to 93 s each on 4 vCPUs (AMD EPYC).", "CCSD(T) in a triple-zeta basis, and MP2 in a quadruple-zeta one, in the DFT code, 2 runs (4 to 5 atoms): 105 to 329 s each on 16 vCPUs (AMD EPYC, Intel Xeon).", "CCSD(T) in a triple-zeta basis, and MP2 in a quadruple-zeta one, in the DFT code (1 atoms): 5 s on 4 vCPUs (AMD EPYC).", "PBE0-D3(BJ) single points of the two unrelaxed fragments, in the DFT code (4 atoms): 24 s on 4 vCPUs (AMD EPYC)."]}